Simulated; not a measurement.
{"formula": "Cs2Mn(SO4)F3", "space_group": "P2_1/c", "property": "electronic permittivity and Born charges", "method": {"name": "HSE06 perturbation theory, with the ions held, on the structure from r²SCAN+U (U = 1.7 eV on Mn), in its magnetic order", "program": "dft", "known_error": "In our tests of HSE06 on 15 magnetic insulators, beside four in which it gave no value or didn't finish, the electronic permittivity was typically 6% from the measured one, and no crystal's mean error was much over 10%, except in two compounds of Eu, whose values were 20 and 51% too high."}, "notes": ["The indices and the reflectance, at normal incidence, hold well below the gap and above the vibrations, and the polarisability is by Clausius and Mossotti's relation. A single permittivity is a mean over directions, and the single index and the reflectance follow from the mean electronic permittivity. The principal indices are listed lowest first, and the birefringence is their spread.", "Tensors have x along a and y in the plane of a and b, and a Born tensor is that of the atom at its site's listed position, with a row for each direction of the field. An element's sites are numbered in the structure's order.", "The structure's stability wasn't tested in HSE06.", "The remaining notes are on the crystal's structure and ground state.", "In our tests on oxides, the gap in r²SCAN with a U missed measured ones by 0.5 eV on average, and was about as often too wide as too narrow.", "r²SCAN+U can choose the wrong magnetic order, or give one to a crystal that really has none."], "structure": {"cell": {"a": 7.427, "b": 11.654, "c": 9.235, "beta": 92.79}, "sites": [["Cs", "4e", 0.2061, 0.1859, 0.3282], ["Cs", "4e", 0.286, 0.6879, 0.8208], ["Mn", "2a", 0, 0, 0], ["Mn", "2b", 0.5, 0, 0], ["S", "4e", 0.2519, 0.0023, 0.7066], ["O", "4e", 0.1048, 0.0492, 0.7936], ["O", "4e", 0.1856, 0.5924, 0.1149], ["O", "4e", 0.3303, 0.0954, 0.6244], ["O", "4e", 0.3965, 0.5491, 0.3102], ["F", "4e", 0.0254, 0.6529, 0.4627], ["F", "4e", 0.2378, 0.0042, 0.0906], ["F", "4e", 0.482, 0.1519, 0.9517]], "relaxed_in": "r²SCAN+U (U = 1.7 eV on Mn)", "starting_structure": "a measured one from the Crystallography Open Database"}, "values": {"electronic_permittivity": 2.38, "refractive_index": 1.54, "principal_refractive_indices": [1.518, 1.542, 1.564], "birefringence": 0.046, "reflectance_below_the_gap": 0.045, "electronic_polarisability_Å3_per_formula_unit": 15.0, "electronic_permittivity_tensor": [[2.36, 0, 0.07], [0, 2.38, 0], [0.07, 0, 2.39]], "born_charges_e": [{"site": "Cs1", "mean": 1.36, "tensor": [[1.25, 0.12, 0.05], [0.11, 1.46, 0.11], [0.12, 0.1, 1.38]]}, {"site": "Cs2", "mean": 1.37, "tensor": [[1.29, -0.04, -0.02], [-0.09, 1.45, 0.11], [-0.13, 0.12, 1.36]]}, {"site": "Mn1", "mean": 3.11, "tensor": [[3.39, 0.05, -0.29], [-0.09, 3.08, 0.22], [-0.02, 0.1, 2.86]]}, {"site": "Mn2", "mean": 3.16, "tensor": [[3.21, 0.11, 0.57], [-0.02, 2.95, -0.26], [0.47, -0.09, 3.3]]}, {"site": "S", "mean": 3.64, "tensor": [[3.71, -0.37, 0.11], [0.23, 3.44, 0.06], [0.25, -0.32, 3.78]]}, {"site": "O1", "mean": -1.55, "tensor": [[-1.9, 0.34, 0.82], [0.22, -1.12, -0.15], [0.61, -0.1, -1.64]]}, {"site": "O2", "mean": -1.47, "tensor": [[-1.15, 0.27, -0.22], [0.33, -1.65, 0.52], [-0.29, 0.56, -1.59]]}, {"site": "O3", "mean": -1.45, "tensor": [[-1.23, -0.3, 0.18], [-0.43, -1.61, 0.46], [0.3, 0.61, -1.51]]}, {"site": "O4", "mean": -1.67, "tensor": [[-1.79, -0.32, -1.02], [-0.16, -1.03, -0.11], [-0.98, -0.27, -2.19]]}, {"site": "F1", "mean": -1.1, "tensor": [[-0.75, -0.15, 0.11], [-0.12, -1.67, 0.22], [0.06, 0.22, -0.86]]}, {"site": "F2", "mean": -1.18, "tensor": [[-1.91, -0.01, -0.08], [0.01, -0.63, 0], [-0.13, 0, -1.0]]}, {"site": "F3", "mean": -1.09, "tensor": [[-0.8, 0.13, -0.06], [0.09, -1.64, 0.27], [-0.04, 0.32, -0.82]]}]}, "ground_state": {"method": "r²SCAN+U", "program": "dft", "energy_above_hull_meV_per_atom": 0, "magnetic_order": "antiferromagnetic"}, "run_times": {"this_property": ["HSE06 single point (44 atoms, 8 k-points, spin-polarised): 28 min on 16 vCPUs (Intel Xeon).", "HSE06 DFPT permittivity and Born charges with their ground state (44 atoms, 8 k-points, further k-points of its own for the field's response, spin-polarised): 44 min on 32 vCPUs (Intel Xeon).", "Together these used 31 vCPU-hours."]}}